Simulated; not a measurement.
{"formula": "Na3NiF6", "space_group": "P2_1/c", "property": "Bader charges", "method": {"name": "r²SCAN+U (U = 2.4 eV on Ni), with Bader's analysis of the density", "program": "our DFT code", "known_error": "In our tests on over 100 crystals, our DFT code's and VASP's mean charges of an element differed by 0.01 e in the median, and by about 0.3 e at most, in perchlorates, where our DFT code's match a calculation with all the electrons."}, "notes": ["Sites are numbered by element in the order of the structure's list, and are given only where an element's atoms differ by 0.05 e or more.", "A Bader charge is not an oxidation state: in a salt it's usually smaller, and in an alloy it also counts how the atoms share the space.", "Our own script averages the atoms' charges, and gives any maximum of the density on a bond between two like atoms of a non-metal or metalloid to those atoms.", "The remaining notes are on the crystal's structure and ground state.", "In our tests on five chlorides and bromides, the gap in r²SCAN with a U was up to 1.5 eV too narrow. We have tested no fluoride, whose gap may be several eV too narrow.", "r²SCAN+U can choose the wrong magnetic order, or give one to a crystal that really has none."], "caution": "The crystal's structure or ground state is in some doubt; see the notes after the results.", "structure": {"cell": {"a": 5.372, "b": 5.737, "c": 9.27, "beta": 123.87}, "sites": [["Na", "2a", 0, 0, 0], ["Na", "4e", 0.2176, 0.0657, 0.7434], ["Ni", "2d", 0.5, 0, 0.5], ["F", "4e", 0.1805, 0.1723, 0.4567], ["F", "4e", 0.2421, 0.7173, 0.4205], ["F", "4e", 0.3983, 0.0557, 0.2803]], "relaxed_in": "r²SCAN+U (U = 2.4 eV on Ni)", "starting_structure": "a calculated one from the Materials Project"}, "values": {"mean_charges_e": {"Na": 0.91, "Ni": 1.74, "F": -0.74}, "charges_of_unlike_sites_e": {"F1": -0.71, "F2": -0.81, "F3": -0.71}, "mean_basin_volumes_Å3": {"Na": 8.1, "Ni": 7.0, "F": 14.6}}, "ground_state": {"method": "r²SCAN+U", "program": "our DFT code", "energy_above_hull_meV_per_atom": null, "magnetic_order": "ferromagnetic", "kind_of_order_is_decided_in_this_method": false}, "notes_on_the_results": {"notes": ["The remaining notes are on the crystal's structure and ground state.", "The magnetic order is undecided, since the lowest states are too close to rank with confidence.", "The gap depends on the order: in r²SCAN+U and on the same k-points, another state, with opposed spins and no net moment, has a gap that is 0.08 eV wider.", "The search for the ground state also went on from the structure and moments of another calculation of this crystal, which had ended lower than its usual starts, and whose times aren't counted here. That calculation began from the measured structure."]}, "run_times": {"this_property": ["Our DFT code, r²SCAN+U single point with Bader charges (20 atoms, 168 k-points, spin-polarised): 55 s on 16 vCPUs (Intel Xeon)."]}}